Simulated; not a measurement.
{"formula": "ScCo3Zn9", "space_group": "C2/m", "property": "a calculation that gave no result", "of": {"calculation": "magnetocrystalline anisotropy", "settings": {"functional": "r2SCAN", "self-consistent": false}}, "method": {"name": "magnetocrystalline anisotropy, for the crystal as relaxed in r²SCAN", "program": "dft"}, "notes": ["The remaining notes are on the crystal's structure and ground state.", "r²SCAN puts the magnetic metals Cr, Fe and Co too low in energy beside many of their compounds, so one that has been made can seem unstable, most of all where that element is among its competing phases.", "r²SCAN can give a metal moments that are too large, or that the real one lacks, and can choose the wrong order."], "structure": {"cell": {"a": 4.901, "b": 11.92, "c": 6.593, "beta": 111.23}, "sites": [["Sc", "2a", 0, 0, 0], ["Co", "2c", 0, 0, 0.5], ["Co", "4e", 0.25, 0.25, 0], ["Zn", "2d", 0, 0.5, 0.5], ["Zn", "8j", 0.1135, 0.3902, 0.2162], ["Zn", "8j", 0.1538, 0.1727, 0.3346]], "relaxed_in": "r²SCAN", "starting_structure": "a calculated one from the Alexandria database"}, "ground_state": {"method": "r²SCAN", "program": "dft", "energy_above_hull_meV_per_atom": 13, "magnetic_order": "ferromagnetic"}, "notes_on_the_results": {"notes": ["The anisotropy is not settled, since the spins' response to spin–orbit coupling comes out unstable. An unstable response may be the method's fault, or the calculated collinear order may be no minimum."]}, "run_times": {"this_calculation": ["r²SCAN single point with force-theorem magnetic anisotropy, stopped by an error, 3 runs (13 atoms, 240 k-points, spin-polarised): 47 s to 2.7 min each on 16 vCPUs (AMD EPYC), summing to 4.9 min."]}}